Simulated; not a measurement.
{"formula": "CaSeO4", "space_group": "I4_1/a", "property": "electric field gradients and quadrupole couplings", "method": {"name": "r²SCAN", "program": "dft", "known_error": "In our tests on 74 crystals, 83 quadrupole couplings of various elements lay typically 10% from the measured ones, and within 25% four times in five, though small ones can be far off."}, "notes": ["The gradients are for atoms at rest. Vzz is the tensor's principal value of largest size. A coupling is the size of eQVzz/h, for the isotope's tabulated quadrupole moment Q (Stone, IAEA, INDC(NDS)-0833, 2021).", "The remaining notes are on the crystal's structure and ground state.", "The gap in r²SCAN is typically 20 to 30% too narrow, by our tests."], "structure": {"origin_choice": 2, "cell": {"a": 5.055, "c": 11.631}, "sites": [["Ca", "4a", 0, 0.25, 0.125], ["Se", "4b", 0, 0.25, 0.625], ["O", "16f", 0.1319, 0.009, 0.7014]], "relaxed_in": "r²SCAN", "starting_structure": "a calculated one from the Materials Project"}, "values": {"sites": {"Ca": {"Vzz_1e21_V_per_m2": -0.104, "asymmetry": 0.0, "isotope": "43Ca", "quadrupole_coupling_size_MHz": 0.103, "highest_NQR_line_MHz": 0.022}, "Se": {"Vzz_1e21_V_per_m2": 1.76, "asymmetry": 0.0}, "O": {"Vzz_1e21_V_per_m2": 18.0, "asymmetry": 0.15, "Vzz_axis": "towards a neighbouring Se", "isotope": "17O", "quadrupole_coupling_size_MHz": 11.2, "highest_NQR_line_MHz": 3.34}}}, "ground_state": {"method": "r²SCAN", "program": "dft", "energy_above_hull_meV_per_atom": 0, "magnetic_order": "none"}, "notes_on_the_results": {"notes": ["By Löwdin's projections, O's p orbital along the axis of Vzz holds 1.37 electrons, and the two across it 1.81 each on average. These counts move charge from anions to cations, so they compare only between sites with like neighbours, and to about 0.03 electron. In our tests such counts followed large changes of a gradient, but not always those of about 10%."]}, "run_times": {"this_property": ["r²SCAN single point with electric field gradients (12 atoms, 256 k-points): 8 s on 4 vCPUs (AMD EPYC).", "r²SCAN single point (12 atoms, 256 k-points): 12 s on 4 vCPUs (AMD EPYC).", "Together these used 80 vCPU-seconds."]}}